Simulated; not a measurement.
{"formula": "La3AlGe3", "space_group": "Imm2", "property": "band gap", "method": {"name": "HSE06, without phonons or spin–orbit coupling", "program": "dft", "known_error": "In our tests HSE06 closed several narrow gaps, of up to 0.3 eV, and an optical one of 0.75 eV. A zero can also be false where the real crystal has a lower symmetry."}, "notes": ["The remaining notes are on the crystal's structure and ground state.", "r²SCAN can give a metal moments that are too large, or that the real one lacks, and can choose the wrong order."], "caution": "The crystal's structure or ground state is in some doubt; see the notes after the results.", "structure": {"cell": {"a": 4.161, "b": 4.545, "c": 19.055}, "sites": [["La", "2a", 0, 0, 0], ["La", "2a", 0, 0, 0.3702], ["La", "2b", 0, 0.5, 0.6812], ["Al", "2b", 0, 0.5, 0.2508], ["Ge", "2a", 0, 0, 0.5395], ["Ge", "2a", 0, 0, 0.8257], ["Ge", "2b", 0, 0.5, 0.1202]], "relaxed_in": "r²SCAN", "starting_structure": "a calculated one from the Alexandria database"}, "values": {"band_gap_eV": 0.0, "sizes_of_the_largest_moments_within_atomic_spheres_μB": {"La": 0.13}}, "ground_state": {"method": "r²SCAN", "program": "dft", "energy_above_hull_meV_per_atom": 35, "band_gap_eV": 0.0, "magnetic_order": "ferromagnetic", "kind_of_order_is_decided_in_this_method": false}, "notes_on_the_results": {"notes": ["Neither spin has a gap at the Fermi level in HSE06.", "The remaining notes are on the crystal's structure and ground state.", "The magnetic order is undecided, since the lowest states are too close to rank with confidence."]}, "run_times": {"this_property": ["HSE06 single point with band energies (7 atoms, 144 k-points, bands at 13 k-points, spin-polarised): 85 s on 16 vCPUs (AMD EPYC)."]}}